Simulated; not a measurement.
{"formula": "Fe2O(CO3)2", "space_group": "P2_1/c", "property": "orbital make-up of the electronic states", "method": {"name": "r²SCAN+U (U = 2.5 eV on Fe), with Löwdin's projections of the states", "program": "our DFT code", "known_error": "In our tests on eleven compounds of Cr to Ni, VASP's U, which acts on other orbitals than our DFT code's, gave the d states 1 to 9 points more of the valence edge, in one made the lowest empty state another band's, and moved the d states' centre up by up to 0.4 eV and the anion's p down by up to 0.6 in the five where those were compared, while another choice of orbitals often changes a share by 10 to 60% of itself."}, "notes": ["Our DFT code projects the states on free atoms' orbitals, made orthogonal by Löwdin's method, and our own script averages over energy, so counts and shares are approximate.", "A shell's centre is the mean energy of the middle 80% of its filled states, over all its element's atoms, and its marks are the means around their 10% and 90% points. Its count includes its share of the bonds, so a formally empty shell has one too.", "What a shell has below the lowest energy that is counted, as in the 2s bands of N, O and F, is left out, so its count can be short.", "Energies are from the valence-band top, and states are counted down to −12 eV. A shell may have gaps between its marks, so its centre is a mean and needn't be a level. Weight in a distant band can pull a mark far out, and the centre too.", "The U lowers the filled states of the shell that it acts on and raises the empty ones, so these figures depend on its size.", "The shares of the highest filled and the lowest empty state are means over any states that are degenerate with them. Those within 0.3 eV can differ, since a flatter band nearby can outweigh that state.", "The rest of the states lies in shells that aren't named, such as most elements' outer s, or in no orbital, as between the atoms. Most metals' empty p shells aren't projected on, so their neighbours' counts and shares take in part of that weight.", "The remaining notes are on the crystal's structure and ground state.", "In our tests on oxides, the gap in r²SCAN with a U missed measured ones by 0.5 eV on average, and was about as often too wide as too narrow.", "r²SCAN+U can choose the wrong magnetic order, or give one to a crystal that really has none."], "caution": "The crystal's structure or ground state is in some doubt; see the notes after the results.", "values": {"filled_shells": {"Fe 3d": {"electrons_per_atom": 5.7, "centre_eV": -5.0, "lower_mark_eV": -7.4, "upper_mark_eV": -1.2}, "C 2p": {"electrons_per_atom": 1.4, "centre_eV": -6.09, "lower_mark_eV": -7.4, "upper_mark_eV": -4.8}, "O 2p": {"electrons_per_atom": 4.8, "centre_eV": -3.13, "lower_mark_eV": -7.6, "upper_mark_eV": -0.6}}, "shares_within_0.3_eV_of_the_valence_band_top_percent": {"O 2p": 87, "Fe 3d": 12, "the rest": 2}, "shares_within_0.3_eV_of_the_conduction_band_bottom_percent": {"Fe 3d": 87, "O 2p": 10, "C 2p": 2, "the rest": 2}, "shares_of_the_highest_filled_state_percent": {"O 2p": 88, "Fe 3d": 10, "the rest": 1}, "shares_of_the_lowest_empty_state_percent": {"Fe 3d": 88, "O 2p": 10, "C 2p": 2, "the rest": 1}}, "structure": {"cell": {"a": 8.509, "b": 8.162, "c": 11.503, "beta": 101.76}, "sites": [["Fe", "4e", 0.1601, 0.1163, 0.1121], ["Fe", "4e", 0.303, 0.562, 0.8755], ["C", "4e", 0.1777, 0.6439, 0.4372], ["C", "4e", 0.3523, 0.1116, 0.59], ["O", "4e", 0.0457, 0.7247, 0.4089], ["O", "4e", 0.1848, 0.5229, 0.7328], ["O", "4e", 0.2502, 0.0887, 0.4923], ["O", "4e", 0.1777, 0.0063, -0.0301], ["O", "4e", 0.3297, 0.2273, 0.6594], ["O", "4e", 0.3093, 0.7144, 0.4304], ["O", "4e", 0.4747, 0.4824, 0.1187]], "relaxed_in": "r²SCAN+U (U = 2.5 eV on Fe)", "starting_structure": "a calculated one from the Materials Project"}, "ground_state": {"method": "r²SCAN+U", "program": "our DFT code", "energy_above_hull_meV_per_atom": 90, "magnetic_order": "ferrimagnetic"}, "notes_on_the_results": {"notes": ["The remaining notes are on the crystal's structure and ground state.", "The crystal's relaxation moved far from the starting structure.", "Its opposed Fe moments are equal, as in an antiferromagnet, and it counts as ferrimagnetic only because no symmetry relates their sites."]}, "run_times": {"this_property": ["Our DFT code, r²SCAN+U single point with density of states (44 atoms, 3×3×3 k-mesh, 245-point k-mesh for the density of states, spin-polarised): 17 min on 16 vCPUs (Intel Xeon)."]}}